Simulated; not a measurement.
{"material": "amorphous SiO₂/largely crystalline HfO₂ with an oxide layer of 75% Cs and 25% Pb", "family": "dipole layers between amorphous silica and largely crystalline hafnia", "design": {"dopant": "Cs", "codopant": "Pb", "share": 25}, "added_cations_1e14_per_cm2": {"Cs": 5.44, "Pb": 1.81}, "method": "Learned potentials made this structure. NEP89 quenched the two films, and PET-MAD relaxed them, and then, with every mass set to 25 u, melted the middle of the stack at 5000 K, held it at 3200 K for 4.5 ps, cooled it to 1400 K in 9 ps and then to 100 K, and relaxed it. r²SCAN at 500 eV (PAW, Γ point, dipole correction) then relaxed it for up to 12 steps, towards 0.12 eV/Å. Atoms tagged 0 stayed where the potentials put them, and those tagged 2 moved as one body. The undoped stacks' and crystalline oxides' values were calculated beforehand in the DFT code, with the same PAW files. A threshold shift is the vacuum step of a blank, which is the same stack with a layer of HfO₂, less this stack's.", "check_against_measurements": "This method missed its check: for six elements, differences between mean shifts were 0.32 V off, where 0.25 was allowed and predicting no change gives 0.44. That supports a large change's direction, and not its size. The other quantities are unchecked. No measured shift was compared for Cs. No measured shift was compared for Pb.", "limits": "There is no silicon channel, gate metal or fixed charge, and the layer was put at the interface by hand. The potentials have no explicit long-range electrostatics. PET-MAD's energies favour large dipoles more than r²SCAN's do, so it probably exaggerates differences between layers. The slab's free faces can set its gap. The melt's height is fixed by an assumed volume for each oxide, which the added thickness mostly repeats.", "note": "This is one small glass. Its step scatters from glass to glass by 0.6 to 1.2 V, depending on the layer, so only the mean of many is a prediction. A state's shares are as the DFT code divides it among the atoms, and another division would give other shares.", "zero_of_the_shifts": "The blank only adds HfO₂ to HfO₂, which should shift nothing, yet its vacuum step lies 0.26 ± 0.05 V from that of the stack with no layer, for an unknown cause. So the zero of these shifts is unsure by about that much, and those from the blank were mostly more negative than the measured ones.", "threshold_shift_of_all_cells_V": {"mean": -2.036, "standard_error": 0.105, "cells": 127, "mean_from_the_stack_with_no_layer": -1.767}, "r2SCAN": {"vacuum_step_hafnia_less_silica_eV": 1.808, "slab_gap_eV": 2.264, "highest_filled_state_shares": {"O": 0.91, "Si": 0.0, "Hf": 0.06, "Cs": 0.03, "Pb": 0.0}, "lowest_empty_state_shares": {"O": 0.71, "Si": 0.26, "Hf": 0.0, "Cs": 0.03, "Pb": 0.01}, "threshold_shift_V": -3.379, "largest_force_left_eV_per_angstrom": 0.34, "dopants": {"Cs": {"effective_coordination_number": 4.94, "oxygen_bond_angstrom": 3.04, "share_of_its_oxygens_on_Si": 0.54, "share_of_its_oxygens_on_Hf": 0.46}, "Pb": {"effective_coordination_number": 2.86, "oxygen_bond_angstrom": 2.207, "share_of_its_oxygens_on_Si": 0.17, "share_of_its_oxygens_on_Hf": 0.83}}, "Si_O_Si_bridges": 46, "oxygens_on_one_Si": 4, "O_O_bonds": 0}, "structure_from_the_learned_potentials": {"cell_angstrom": [10.5, 10.5, 30.0], "elements": "O Si Si O O Si Si O O Si O O O O O O Si Si O O O O O Si O O O O O Si O O Si Si Si O O O O O Si O Si O O Si O Si O O O O O O Si Si Si O Si O Si O O O O O Si Si Si O O O O O O O Hf O O Hf Hf O Hf O Hf O O Hf O O O Hf O O Hf O Hf O O Hf O O O O Hf O O O Hf Hf O O O Hf O Hf O Hf O O O Hf O Hf O Hf O O O Hf O O Hf O O Hf O Hf O O O Hf O O O Cs Cs Pb Cs O O Cs O Cs Pb Cs O", "tags": "0111011010010010000011001111000001011000110100110100011000110100110110001221211212112121121222211112112222122112222121112112211212111221221121221111111111111", "positions_angstrom": [[3.617, 1.126, 7.315], [1.273, 2.063, 13.564], [9.12, 0.924, 12.012], [7.185, 0.695, 9.638], [2.63, 7.328, 5.488], [7.049, 6.289, 11.847], [3.341, 1.236, 11.334], [6.095, 4.151, 5.725], [7.369, 7.821, 12.354], [1.507, 3.139, 6.111], [9.418, 0.23, 5.942], [1.963, 8.376, 9.865], [2.141, 4.634, 5.872], [0.182, 6.115, 5.934], [6.162, 3.006, 10.117], [10.441, 2.784, 5.779], [6.279, 2.517, 5.916], [1.749, 6.162, 6.264], [7.219, 9.412, 6.794], [8.988, 1.961, 7.865], [2.697, 10.292, 11.615], [10.304, 1.756, 12.737], [2.459, 2.173, 5.214], [8.832, 9.543, 6.895], [6.683, 5.283, 12.981], [4.286, 8.365, 11.025], [0.32, 6.14, 11.059], [1.784, 7.977, 12.318], [9.32, 8.074, 6.499], [2.61, 7.685, 8.584], [4.846, 8.746, 6.255], [6.202, 2.205, 7.514], [6.778, 5.261, 6.716], [8.405, 8.568, 13.39], [9.443, 6.507, 6.87], [9.586, 1.0, 10.421], [7.622, 1.688, 12.006], [1.699, 2.822, 7.706], [9.465, 6.393, 8.502], [7.808, 2.2, 5.464], [0.237, 7.568, 11.925], [5.823, 6.384, 10.731], [3.26, 8.761, 6.032], [8.28, 5.9, 10.788], [5.09, 1.649, 5.199], [9.194, 1.832, 6.24], [2.874, 1.685, 9.828], [2.731, 8.759, 11.24], [9.324, 9.931, 8.393], [9.793, 8.197, 10.68], [3.969, 6.852, 8.898], [2.619, 8.9, 7.509], [6.53, 4.688, 8.216], [1.576, 0.803, 14.531], [6.476, 1.588, 10.836], [3.077, 2.262, 8.342], [6.088, 8.315, 7.161], [6.265, 6.781, 6.671], [9.506, 6.671, 10.105], [2.549, 2.189, 12.374], [3.602, 1.123, 5.684], [4.99, 1.15, 11.404], [8.343, 5.433, 6.371], [1.749, 6.509, 7.872], [8.877, 9.992, 12.65], [9.858, 7.666, 13.271], [5.746, 3.326, 8.592], [8.727, 0.788, 9.058], [5.102, 7.501, 9.879], [5.972, 8.356, 8.794], [3.092, 10.142, 5.181], [4.138, 3.494, 8.442], [2.748, 9.906, 17.215], [0.341, 7.96, 22.795], [0.39, 9.711, 24.75], [9.477, 9.695, 21.057], [1.756, 9.709, 23.275], [9.238, 0.743, 19.07], [6.739, 0.837, 19.143], [7.005, 2.702, 23.294], [0.162, 7.986, 20.676], [5.593, 0.957, 22.805], [7.967, 2.591, 19.092], [6.73, 2.665, 21.075], [9.596, 4.454, 24.386], [1.442, 4.197, 19.12], [8.448, 9.707, 24.815], [0.083, 4.496, 20.628], [4.023, 1.129, 19.078], [8.116, 4.452, 23.007], [4.229, 2.714, 21.103], [7.005, 6.204, 23.293], [3.191, 9.707, 24.81], [8.45, 6.207, 24.815], [1.756, 2.708, 23.272], [4.272, 6.208, 20.828], [5.318, 7.942, 20.632], [2.23, 6.081, 17.333], [7.983, 2.673, 17.214], [7.008, 9.704, 23.289], [1.486, 8.046, 19.176], [4.253, 9.712, 20.764], [5.635, 2.703, 24.766], [5.589, 4.452, 22.807], [1.754, 6.209, 23.275], [2.871, 7.96, 22.991], [1.507, 6.173, 20.999], [8.119, 7.954, 23.002], [9.595, 7.956, 24.385], [5.412, 4.452, 20.66], [6.756, 6.232, 21.183], [5.59, 7.948, 22.806], [8.449, 2.702, 24.819], [9.597, 0.956, 24.384], [5.635, 6.201, 24.766], [2.787, 9.706, 19.273], [0.339, 4.458, 22.794], [5.384, 0.989, 20.672], [9.505, 2.779, 20.552], [1.505, 9.748, 21.084], [0.392, 2.709, 24.751], [2.846, 2.707, 19.677], [6.75, 9.697, 21.178], [4.338, 4.457, 24.387], [5.634, 9.705, 24.756], [2.777, 6.254, 19.269], [9.232, 7.997, 19.129], [2.873, 0.957, 22.989], [9.454, 6.235, 21.055], [4.338, 7.956, 24.387], [3.967, 4.377, 19.145], [6.749, 7.945, 19.15], [0.1, 0.966, 20.625], [2.869, 4.461, 22.991], [0.391, 6.207, 24.752], [8.063, 9.675, 19.637], [0.344, 0.962, 22.793], [4.339, 0.956, 24.386], [1.498, 1.039, 19.156], [1.471, 2.704, 21.194], [8.122, 0.955, 22.999], [8.062, 6.256, 19.603], [3.192, 2.708, 24.802], [3.192, 6.21, 24.807], [9.462, 4.947, 18.862], [6.014, 0.866, 16.38], [0.277, 8.421, 16.326], [2.18, 1.334, 16.615], [5.455, 7.339, 16.435], [1.188, 3.495, 14.21], [7.921, 8.739, 14.864], [0.38, 3.541, 10.222], [6.871, 4.539, 19.225], [3.659, 5.036, 13.061], [0.621, 4.664, 17.099], [8.538, 3.76, 14.57], [3.994, 7.921, 18.985]]}, "structure_after_r2SCAN": {"cell_angstrom": [10.5, 10.5, 30.0], "elements": "O Si Si O O Si Si O O Si O O O O O O Si Si O O O O O Si O O O O O Si O O Si Si Si O O O O O Si O Si O O Si O Si O O O O O O Si Si Si O Si O Si O O O O O Si Si Si O O O O O O O Hf O O Hf Hf O Hf O Hf O O Hf O O O Hf O O Hf O Hf O O Hf O O O O Hf O O O Hf Hf O O O Hf O Hf O Hf O O O Hf O Hf O Hf O O O Hf O O Hf O O Hf O Hf O O O Hf O O O Cs Cs Pb Cs O O Cs O Cs Pb Cs O", "tags": "0111011010010010000011001111000001011000110100110100011000110100110110001221211212112121121222211112112222122112222121112112211212111221221121221111111111111", "positions_angstrom": [[3.617, 1.126, 7.315], [1.349, 2.308, 13.46], [9.202, 1.002, 11.986], [7.226, 0.684, 9.631], [2.63, 7.328, 5.488], [7.083, 6.364, 11.83], [3.412, 1.244, 11.323], [6.095, 4.151, 5.725], [7.425, 7.921, 12.25], [1.507, 3.139, 6.111], [9.418, 0.23, 5.942], [2.002, 8.412, 9.86], [2.141, 4.634, 5.872], [0.182, 6.115, 5.934], [6.189, 2.989, 10.098], [10.441, 2.784, 5.779], [6.279, 2.517, 5.916], [1.749, 6.162, 6.264], [7.219, 9.412, 6.794], [8.988, 1.961, 7.865], [2.749, 10.314, 11.627], [10.386, 1.822, 12.69], [2.459, 2.173, 5.214], [8.832, 9.543, 6.895], [6.711, 5.423, 13.009], [4.315, 8.364, 11.019], [0.376, 6.179, 10.998], [1.819, 8.011, 12.304], [9.32, 8.074, 6.499], [2.61, 7.685, 8.584], [4.846, 8.746, 6.255], [6.202, 2.205, 7.514], [6.778, 5.261, 6.716], [8.497, 8.632, 13.286], [9.443, 6.507, 6.87], [9.643, 1.084, 10.383], [7.678, 1.705, 11.983], [1.699, 2.822, 7.706], [9.465, 6.393, 8.502], [7.808, 2.2, 5.464], [0.294, 7.592, 11.872], [5.881, 6.391, 10.687], [3.26, 8.761, 6.032], [8.326, 5.926, 10.805], [5.09, 1.649, 5.199], [9.194, 1.832, 6.24], [2.928, 1.634, 9.801], [2.773, 8.784, 11.237], [9.324, 9.931, 8.393], [9.847, 8.222, 10.625], [3.969, 6.852, 8.898], [2.619, 8.9, 7.509], [6.53, 4.688, 8.216], [1.661, 1.23, 14.593], [6.528, 1.58, 10.832], [3.077, 2.262, 8.342], [6.088, 8.315, 7.161], [6.265, 6.781, 6.671], [9.535, 6.692, 10.097], [2.668, 2.25, 12.309], [3.602, 1.123, 5.684], [5.055, 1.108, 11.378], [8.343, 5.433, 6.371], [1.749, 6.509, 7.872], [9.015, 10.028, 12.544], [9.894, 7.663, 13.194], [5.746, 3.326, 8.592], [8.761, 0.801, 9.064], [5.111, 7.495, 9.879], [5.972, 8.356, 8.794], [3.092, 10.142, 5.181], [4.138, 3.494, 8.442], [3.606, 10.376, 16.71], [1.253, 8.474, 22.247], [1.302, 10.225, 24.201], [10.392, 10.227, 20.521], [2.668, 10.224, 22.726], [10.119, 1.248, 18.527], [7.6, 1.263, 18.618], [7.917, 3.217, 22.745], [1.068, 8.505, 20.142], [6.505, 1.472, 22.256], [8.809, 2.993, 18.572], [7.636, 3.156, 20.482], [10.508, 4.968, 23.837], [2.421, 4.777, 18.64], [9.36, 10.221, 24.267], [1.001, 5.038, 20.112], [4.88, 1.597, 18.584], [9.028, 4.967, 22.458], [5.149, 3.232, 20.575], [7.916, 6.718, 22.745], [4.103, 10.222, 24.261], [9.362, 6.721, 24.267], [2.667, 3.223, 22.724], [5.168, 6.689, 20.262], [6.239, 8.429, 20.108], [3.216, 6.529, 16.766], [8.695, 3.101, 16.703], [7.92, 10.219, 22.74], [2.405, 8.503, 18.64], [5.158, 10.191, 20.259], [6.546, 3.217, 24.217], [6.501, 4.966, 22.258], [2.666, 6.724, 22.726], [3.783, 8.474, 22.442], [2.415, 6.7, 20.48], [9.031, 8.469, 22.453], [10.507, 8.47, 23.836], [6.368, 4.959, 20.106], [7.652, 6.737, 20.632], [6.502, 8.462, 22.258], [9.361, 3.217, 24.27], [10.509, 1.47, 23.836], [6.547, 6.715, 24.217], [3.725, 10.154, 18.761], [1.251, 4.972, 22.245], [6.266, 1.46, 20.156], [10.422, 3.342, 19.91], [2.413, 10.303, 20.471], [1.304, 3.223, 24.202], [3.789, 3.24, 19.161], [7.648, 10.189, 20.645], [5.25, 4.971, 23.839], [6.546, 10.219, 24.208], [3.675, 6.745, 18.761], [10.164, 8.534, 18.597], [3.785, 1.471, 22.44], [10.35, 6.751, 20.537], [5.25, 8.47, 23.839], [4.953, 4.854, 18.562], [7.672, 8.436, 18.629], [1.008, 1.505, 20.058], [3.781, 4.976, 22.443], [1.303, 6.721, 24.203], [8.968, 10.166, 19.122], [1.256, 1.477, 22.245], [5.251, 1.47, 23.837], [2.355, 1.641, 18.512], [2.372, 3.201, 20.636], [9.034, 1.469, 22.45], [8.995, 6.793, 19.067], [4.104, 3.222, 24.253], [4.104, 6.724, 24.258], [10.503, 5.643, 18.261], [6.88, 0.943, 15.87], [1.124, 8.972, 15.94], [3.064, 1.832, 16.276], [6.285, 6.985, 16.203], [1.235, 3.864, 13.684], [8.042, 8.844, 14.752], [0.571, 3.591, 10.363], [7.861, 5.069, 18.681], [3.79, 5.292, 13.609], [1.501, 5.162, 16.658], [9.037, 4.579, 14.507], [4.91, 8.427, 18.459]]}, "run_times": ["melt and quench of 2 cells with the learned potential PET-MAD, 64 runs (157 atoms): 2,016 to 4,639 s each on 4 vCPUs (AMD EPYC, Intel Xeon).", "r²SCAN relaxation, 127 runs (157 atoms): 111 to 1,214 s each on 16 vCPUs (AMD EPYC, Intel Xeon).", "HSE06 single point, 4 runs (157 atoms): 427 to 659 s each on 16 vCPUs (AMD EPYC)."]}